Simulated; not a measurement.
{"formula": "Ni2FeSbO6", "space_group": "R3", "property": "relaxed structure and formation energy", "method": {"name": "r²SCAN+U (U = 2.4 eV on Ni and 2.5 eV on Fe)", "program": "dft", "known_error": "On oxides and halides with a U in our tests, it missed measured formation enthalpies by 0.03 eV per atom and volumes by 1% on average. Its competing phases and elements may have used any of our builds. Put on one zero, their energies agreed within 0.13 meV per atom in nine of ten, but about one magnetic run in fifty ended in another state."}, "notes": ["A learned potential took the relaxation's first steps, and DFT finished it. No distortion of lower symmetry was looked for, except any that an order of spins or orbitals brings, so the crystal may be unstable against one.", "The values with spin–orbit coupling rest on a further run, with no atom moved and the spins started along c. All the others leave it out.", "The hull is built from a list of measured and predicted phases of these elements, in the same method. Most of those were relaxed by a learned potential and then loosely by DFT, which in a few left the potential's cell as it was.", "The energies of the metals with a U, and of O₂, F₂ and Cl₂, each have a shift that is fitted to measured formation enthalpies.", "A label such as Ni1 counts that element's sites, in the structure's order.", "The formation energy is relative to Ni's fitted energy, Fe's fitted energy, rhombohedral Sb and O₂'s fitted energy.", "Our list of phases has no other structure of this formula, so none was compared.", "Its gap is called direct or indirect in the zone of the magnetic cell, which is twice as large as the crystal's primitive cell and folds its bands.", "In our tests on oxides, the gap in r²SCAN with a U missed measured ones by 0.5 eV on average, and was about as often too wide as too narrow.", "r²SCAN+U can choose the wrong magnetic order, or give one to a crystal that really has none."], "values": {"formation_energy_eV_per_atom": -1.514, "energy_above_hull_meV_per_atom": 21, "band_gap_eV": 2.38, "gap_is_direct": true, "least_direct_gap_eV": 2.38, "density_g_per_cm3": 6.2, "volume_Å3_per_atom": 10.48, "magnetic_order": "antiferromagnetic", "kind_of_order_is_decided_in_this_method": true, "net_moment_μB_per_formula_unit": 0.0, "formation_energy_with_spin_orbit_eV_per_atom": -1.509, "band_gap_with_spin_orbit_eV": 2.34, "dimensions_of_bonding": 3, "is_polar": true, "nearest_neighbours_Å": {"Sb–O": 1.96, "Fe–O": 1.97, "Ni–O": 2.03}, "neighbours": {"Ni1": "6 O (3 at 2.04 and 3 at 2.09 Å) [NiO₆ octahedron, angles 81 to 102°]", "Ni2": "6 O (3 at 2.03 and 3 at 2.14 Å) [NiO₆ octahedron, angles 77 to 104°]", "Fe": "6 O (3 at 1.97 and 3 at 2.14 Å) [FeO₆ octahedron, angles 79 to 101°]", "Sb": "6 O (3 at 1.96 and 3 at 2.04 Å) [SbO₆ octahedron, angles 82 to 99°]", "O1": "1 Sb at 1.96 Å, 2 Ni at 2.03 and 2.09 Å and 1 Fe at 2.14 Å", "O2": "1 Fe at 1.97 Å, 1 Sb at 2.04 Å and 2 Ni at 2.04 and 2.14 Å"}, "shortest_distances_of_other_pairs_Å": {"Ni–Sb": 2.82, "Ni–Fe": 2.83, "Fe–Sb": 3.69, "Ni–Ni": 3.7}, "lowest_mixture_of_other_formulas": [{"formula": "NiSb2O6", "space_group": "P4_2/mnm", "share_of_atoms": 0.45, "formation_energy_eV_per_atom": -1.619, "structure_is_from": "the Materials Project"}, {"formula": "NiFe2O4", "space_group": "Imma", "share_of_atoms": 0.35, "formation_energy_eV_per_atom": -1.598, "structure_is_from": "the Materials Project"}, {"formula": "NiO", "space_group": "Fm-3m", "share_of_atoms": 0.2, "formation_energy_eV_per_atom": -1.234, "structure_is_from": "the Materials Project"}], "energy_above_that_mixture_meV_per_atom": 21}, "structure": {"cell": {"a": 5.121, "c": 13.84}, "sites": [["Ni", "3a", 0, 0, 0], ["Ni", "3a", 0, 0, 0.4944], ["Fe", "3a", 0, 0, 0.2048], ["Sb", "3a", 0, 0, 0.6981], ["O", "9b", 0.0356, 0.3519, 0.7664], ["O", "9b", 0.0374, 0.6773, 0.2686]], "relaxed_in": "r²SCAN+U (U = 2.4 eV on Ni and 2.5 eV on Fe)", "before_relaxation": {"source": "a calculated one from the Alexandria database", "space_group": "R3", "cell": {"a": 5.179, "c": 13.944}, "sites": [["Ni", "3a", 0, 0, 0], ["Ni", "3a", 0, 0, 0.4959], ["Fe", "3a", 0, 0, 0.205], ["Sb", "3a", 0, 0, 0.6996], ["O", "9b", 0.0368, 0.3537, 0.7684], ["O", "9b", 0.0389, 0.6786, 0.27]]}}, "notes_on_the_results": {"notes": ["Through its 6 O, Ni1 shares a face with 1 Fe, edges with 3 Sb, and corners with 6 Ni (Ni–O–Ni 128 to 130°) and 3 Fe. Through its 6 O, Ni2 shares a face with 1 Sb, edges with 3 Fe, and corners with 6 Ni (Ni–O–Ni 128 to 130°) and 3 Sb. Through its 6 O, Fe shares a face with 1 Ni, edges with 3 Ni, and corners with 3 Ni and 6 Sb. Through its 6 O, Sb shares a face with 1 Ni, edges with 3 Ni, and corners with 3 Ni and 6 Fe.", "The relaxed crystal is itself among the listed phases, one from Alexandria.", "Occupations of the d shells' natural orbitals, out of 1 for each spin, with U = 2.5 eV on Fe and 2.4 eV on Ni: Ni1, majority 1.00 × 3, 0.99 × 2 and minority 1.00 × 2, 0.99, 0.15 × 2; Ni2, majority 1.00 × 5 and minority 0.99 × 3, 0.15 × 2; Fe, majority 1.00 × 3, 0.99 × 2 and minority 0.25 × 2, 0.09 × 3."]}, "run_times": {"relaxation_and_ground_state": ["The learned potential PET-OMat, first guess at the structure, which DFT may not use (10 atoms): 8 s on 4 vCPUs (Intel Xeon).", "r²SCAN+U single point, 13 runs: from 5 s (10 atoms, 98 k-points, spin-polarised) to 16 s (20 atoms, 49 k-points, spin-polarised, light settings) on 4 vCPUs, summing to 2.6 min.", "r²SCAN+U single point, 10 runs (spin-polarised): from 8 s (10 atoms, 432 k-points) to 19 s (20 atoms, 64 k-points, light settings) on 16 vCPUs (AMD EPYC), summing to 2.2 min.", "r²SCAN+U relaxation, 2 runs (10 atoms, 98 k-points, spin-polarised, 6 steps): 15 to 68 s each on 4 vCPUs (AMD EPYC).", "r²SCAN+U relaxation (20 atoms, 49 k-points, spin-polarised, 5 steps): 13 s on 16 vCPUs (AMD EPYC).", "r²SCAN+U single point with band energies, 3 runs (20 atoms, 242 k-points, spin-polarised): from 24 s (bands at 41 k-points) to 28 s (bands at 48 k-points) on 16 vCPUs (AMD EPYC), summing to 79 s.", "r²SCAN+U single point with band energies (20 atoms, 32 k-points, bands at 10 k-points, spin-polarised): 22 s on 4 vCPUs (AMD EPYC).", "r²SCAN+U+SOC single point with band energies (20 atoms, 32 k-points, bands at 10 k-points): 64 s on 16 vCPUs (AMD EPYC).", "Together these used 95 vCPU-minutes."]}}